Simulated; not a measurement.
{"formula": "La3Zn4Sn4", "space_group": "Immm", "property": "optical response and colour of a metal", "method": {"name": "r²SCAN", "program": "dft", "known_error": "In our tests on 21 metals, its reflectance near 633 nm missed the measured one by 4 percentage points in the median, but by 19 to 28 in copper, TiN and AuAl₂, and in an earlier test by 38 in VN."}, "notes": ["The spectrum is that of independent particles, without local fields or spin–orbit coupling. The free electrons' damping isn't calculated, but taken as 0.1 eV. The transitions between bands are smeared by 0.1 eV, and their lifetimes, which would smooth peaks and dips, are left out.", "A reflectance is a flat surface's at normal incidence, and the colour is that of its mirror reflection in daylight. They and ε are means over polarisations. The film is free-standing and has that mean ε, and the sunlight is AM1.5G. The sphere is far smaller than the wavelength, and a value for a range is a mean over photon energy. The dip is the lowest clear local minimum from 390 to 750 nm, and its place is only rough.", "r²SCAN misplaces the f levels of La, so the transitions from or to them are unreliable.", "The lowest plasmon is taken as the first energy at which ε₁ rises through zero with an ε₂ under 2, or under 5 if that zero is sharp. The strongest peak of energy loss can lie far higher. Over 8 eV ε₁ often grazes zero, so the plasmon can be many eV wide, and another zero could have counted. Its energy hasn't been tested against measurement."], "values": {"unscreened_plasma_energy_of_free_electrons_eV": 2.91, "least_unscreened_plasma_energy_over_polarisations_eV": 2.69, "polarisation_of_plasmon_and_onset": "along b", "lowest_plasmon_eV": 12.89, "interband_onset_eV": null, "reflectance_percent": {"450 nm": 52, "550 nm": 51, "633 nm": 50, "650 nm": 50}, "permittivity_at_633_nm": {"ε1": 5.1, "ε2": 20}, "dip_in_reflectance": {"wavelength_nm": 600, "reflectance_percent": 49}, "interband_ε2": {"0.5 eV": 27, "0.75 eV": 30, "1 eV": 31, "1.25 eV": 27, "1.5 eV": 24, "2 eV": 19, "3 eV": 18, "5 eV": 7.8}, "colour_CIELAB": {"L*": 76, "a*": -1, "b*": -2, "C*": 2}, "sunlight_absorbed_by_an_opaque_piece_percent": 46, "daylight_through_a_10_nm_film_percent": 22, "width_of_hyperbolic_range_eV": 0.0, "absorption_of_a_small_sphere_in_water_um2_per_um3": {"400 to 700 nm": 12, "700 to 1350 nm": 4.9}, "mean_interband_ε2_from_800_to_2500_nm": 28}, "structure": {"cell": {"a": 4.482, "b": 4.558, "c": 26.802}, "sites": [["La", "2a", 0, 0, 0], ["La", "4j", 0.5, 0, 0.3524], ["Zn", "4i", 0, 0, 0.2506], ["Zn", "4j", 0.5, 0, 0.0963], ["Sn", "4i", 0, 0, 0.4477], ["Sn", "4j", 0.5, 0, 0.193]], "relaxed_in": "r²SCAN", "starting_structure": "a calculated one from the Open Quantum Materials Database"}, "ground_state": {"method": "r²SCAN", "program": "dft", "energy_above_hull_meV_per_atom": 40, "magnetic_order": "none"}, "notes_on_the_results": {"notes": ["The free electrons' plasma energy is 2.91 eV (2.7 along a, 3.1 along b and 3.0 along c). The plasmon is given for light polarised along b, where the crystal conducts best. That polarisation's ε₁ first rises through zero at 0.55 eV, but with an ε₂ of 33 that is too damped to count as a plasmon. The lowest zero that is sharp, or has little loss, is the plasmon at 12.89 eV.", "For light polarised along b, the ε₂ of the transitions between bands is already over 1 at 0.3 eV, the lowest energy that is looked at, so no onset is given. A clear window, in which it stays under 1 just above the plasmon, is looked for only where the plasmon lies under 5 eV.", "At 633 nm, depending on the polarisation, it reflects 46% along a, 52% along b and 52% along c, a contrast of 6 points.", "The absorption of a small sphere of it in water has no strong, clear peak between 0.5 and 5 eV, but rises to 68 μm² per μm³ by 5 eV. The sphere's plasmon needs ε₁ near −3.5 and a small ε₂.", "From 2.54 eV to 2.95 eV, ε₁ is negative for one polarisation and positive for another, and that is the widest of several such stretches. But to count as hyperbolic it has to be larger in size than ε₂ in both, and no such range is 0.05 eV wide. Within that stretch it comes nearest at 2.88 eV, where ε is 0.86 + 18i along a, −0.86 + 20i along b and −0.82 + 18i along c."]}, "run_times": {"this_property": ["r²SCAN single point with independent-particle optics (11 atoms, 240 k-points, 181 bands, k·p interpolation between the k-points): 4.7 min on 4 vCPUs (Intel Xeon)."]}}